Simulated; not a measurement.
{"series": "Ni(iPr-amd)2* → Ni(CH3CH(CH3)NC(CH2)NCH(CH3)CH3)(iPr-amd)* + H* (iPr-amd is N,N'-diisopropylacetamidinate, C8H17N2) on NiSi(111)", "what_changes": "the layer that covers the face", "about": "These values are gathered from the members' own records, and the series may have further members that aren't given here. A pair of members is compared in the methods that have both. The methods disagree on it if two put it in opposite orders, each by more than any stated margin, and it's otherwise too close to tell if one is within that margin. Signs are counted likewise. A percentage is null where the mean size is within the margin. Agreement between methods doesn't show that they're right.", "quantities": [{"quantity": "the top above the free molecule, in eV", "methods_and_checks": ["Plane-wave PAW DFT. rev-vdW-DF2 made the structures and vibrations, from starts that learned potentials proposed, and r²SCAN+rVV10, optB88-vdW and RPBE are single points on those structures. optB88-vdW is close kin to rev-vdW-DF2, so their agreement shows little. RPBE has no dispersion, so it binds large fragments too weakly, to the slab and to each other. A star marks what is adsorbed. Energies are electronic, with no zero-point energy unless they say so. PET-MAD ran with D3 dispersion. A covered cell keeps its whole layer, and no barrier to getting through that is counted. Against 15 barriers of small molecules on Ru, Rh, Ir and NiAl, derived from measurements (three are those of functionals that match molecular beams, one of them RPBE), the mean absolute error was 0.41 eV (46% of the mean size) in rev-vdW-DF2, 0.50 (55%) in r²SCAN+rVV10, 0.35 (39%) in optB88-vdW and 0.16 (18%) in RPBE. On average rev-vdW-DF2 put the 7 from the gas 0.56 eV (77%) too low, the 5 splittings on the surface 0.29 eV (31%) too low and the 3 recombinations 0.28 eV (22%) too high. In rev-vdW-DF2, 29 differences between them of over 0.2 eV (0.87 on average) were 58% off, and 86% had the right sign. So rev-vdW-DF2 missed our pass mark (0.2 eV and 25%, with differences under 50% off and 85% right in sign). RPBE met it. Trends between faces are barely tested. No measured case had a halogen, a precursor or a large ligand, or was on Mo or a silicide. That check is of clean faces. Among spectators only two values were checked, water's binding among O on Ru and CO's barrier to burning among O on Rh (with 0.44 of a layer, against the measured 0.5), and the mean absolute error was 0.18 eV (20% of the mean size) in rev-vdW-DF2, 0.33 (37%) in r²SCAN+rVV10, 0.18 (21%) in optB88-vdW and 0.27 (30%) in RPBE. These are too few for a pass."], "members": [{"member": "none", "rev-vdW-DF2": -2.42, "r²SCAN+rVV10": -2.68, "optB88-vdW": -2.59, "RPBE": 1.29}, {"member": "iPr-amd*, 1 in the cell, or 0.6 a nm² (iPr-amd is N,N'-diisopropylacetamidinate, C8H17N2)", "note": "Its own record lists doubts.", "rev-vdW-DF2": -0.9, "r²SCAN+rVV10": -1.41, "optB88-vdW": -1.35, "RPBE": 3.09}, {"member": "N(CH3)2*, 2 in the cell, or 1.3 a nm²", "note": "Its own record lists doubts.", "rev-vdW-DF2": -1.79, "r²SCAN+rVV10": -2.02, "optB88-vdW": -2.07, "RPBE": 2.65}, {"member": "H*, 4 in the cell, or 2.6 a nm²", "note": "Its own record lists doubts. ", "r²SCAN+rVV10": -2.04, "optB88-vdW": -2.05, "RPBE": 1.76}, {"member": "Si*, 4 in the cell, or 2.6 a nm²", "note": "Its own record lists doubts.", "rev-vdW-DF2": -0.86, "r²SCAN+rVV10": -1.05, "optB88-vdW": -1.12, "RPBE": 2.21}, {"member": "CH3*, 6 in the cell, or 3.9 a nm²", "note": "Its own record lists doubts. ", "rev-vdW-DF2": 0.4, "r²SCAN+rVV10": 0.1, "optB88-vdW": 0.11, "RPBE": 5.07}, {"member": "Cl*, 6 in the cell, or 3.9 a nm²", "note": "Its own record lists doubts. ", "rev-vdW-DF2": -0.81, "r²SCAN+rVV10": -1.11, "optB88-vdW": -1.13, "RPBE": 3.64}, {"member": "I*, 6 in the cell, or 3.9 a nm²", "note": "Its own record lists doubts.", "rev-vdW-DF2": 0.36, "r²SCAN+rVV10": 0.24, "optB88-vdW": 0.01, "RPBE": 2.4}, {"member": "Ni*, 12 in the cell, or 7.8 a nm²", "note": "Its own record lists doubts.", "rev-vdW-DF2": -3.58, "r²SCAN+rVV10": -3.85, "optB88-vdW": -3.76, "RPBE": 0.33}]}]}